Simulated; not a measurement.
{"formula": "La2Mn3FeSi4", "space_group": "P-4m2", "property": "orbital make-up of the electronic states", "method": {"name": "r²SCAN, with Löwdin's projections of the states", "program": "our DFT code", "known_error": "In our tests on 61 crystals, our DFT code and VASP agreed within 0.05 eV on a centre and 1 point on a share nine times in ten, but another choice of orbitals often changes a share by 10 to 60% of itself, and typically moves a centre by 0.1 eV, or by 0.3 for an early metal's d and 0.7 for a metal's p."}, "notes": ["Our DFT code projects the states on free atoms' orbitals, made orthogonal by Löwdin's method, and our own script averages over energy, so counts and shares are approximate.", "A shell's centre is the mean energy of the middle 80% of its filled states, over all its element's atoms, and its marks are the means around their 10% and 90% points. Its count includes its share of the bonds, so a formally empty shell has one too.", "Energies are from the Fermi level, and states are counted down to −12 eV, or −17 for La 5d and Si 3p. A shell may have gaps between its marks, so its centre is a mean and needn't be a level. Weight in a distant band can pull a mark far out, and the centre too.", "Densities of states are of both spins, and are converged to about 5%, except beside narrow peaks and in dips. Those at the Fermi level are averaged over about 0.1 eV, so beside a steep edge they take in its tail.", "The rest of the states lies in shells that aren't named, such as most elements' outer s, or in no orbital, as between the atoms. Most metals' empty p shells aren't projected on, so their neighbours' counts and shares take in part of that weight.", "The d shell of La is wide enough to take in part of the neighbours' states, so its weight in the filled states and at the Fermi level can be too high.", "The f shell of La is empty in the free atom, so its count is mixed in from other states, and its weight in the filled states and at the Fermi level depends much on the projection.", "The remaining notes are on the crystal's structure and ground state.", "r²SCAN puts the magnetic metals Cr, Fe and Co too low in energy beside many of their compounds, so one that has been made can seem unstable, most of all where that element is among its competing phases.", "r²SCAN can give a metal moments that are too large, or that the real one lacks, and can choose the wrong order."], "values": {"filled_shells": {"La 5d": {"electrons_per_atom": 2.4, "centre_eV": -2.79, "lower_mark_eV": -7.9, "upper_mark_eV": -0.6}, "La 4f": {"electrons_per_atom": 0.2, "centre_eV": -1.98, "lower_mark_eV": -5.3, "upper_mark_eV": -0.3}, "Mn 3d": {"electrons_per_atom": 5.6, "centre_eV": -3.27, "lower_mark_eV": -4.5, "upper_mark_eV": -1.3}, "Fe 3d": {"electrons_per_atom": 6.9, "centre_eV": -1.74, "lower_mark_eV": -3.4, "upper_mark_eV": -0.5}, "Si 3p": {"electrons_per_atom": 3.2, "centre_eV": -3.12, "lower_mark_eV": -6.0, "upper_mark_eV": -1.2}}, "states_at_the_fermi_level_per_eV_per_atom": 0.27, "mean_states_per_eV_per_atom_in_ranges_from_the_fermi_level": {"−1.5 to 0 eV": 0.59, "−0.3 to 0 eV": 0.34, "0 to 0.3 eV": 0.46, "0 to 1.5 eV": 0.79}, "shares_at_the_fermi_level_percent": {"Mn 3d": 33, "Fe 3d": 23, "La 5d": 16, "Si 3p": 15, "La 4f": 3, "the rest": 10}, "states_at_the_fermi_level_per_eV_per_atom_of_its_element": {"La 5d": 0.22, "La 4f": 0.047, "Mn 3d": 0.3, "Fe 3d": 0.64, "Si 3p": 0.1}}, "structure": {"cell": {"a": 4.162, "c": 10.356}, "sites": [["La", "2g", 0, 0.5, 0.2578], ["Mn", "1a", 0, 0, 0], ["Mn", "1b", 0.5, 0.5, 0], ["Mn", "1c", 0.5, 0.5, 0.5], ["Fe", "1d", 0, 0, 0.5], ["Si", "2g", 0, 0.5, 0.6191], ["Si", "2g", 0, 0.5, 0.8638]], "relaxed_in": "r²SCAN", "starting_structure": "a calculated one from the Materials Project"}, "ground_state": {"method": "r²SCAN", "program": "our DFT code", "energy_above_hull_meV_per_atom": 12, "magnetic_order": "ferrimagnetic"}, "notes_on_the_results": {"notes": ["Within 1.5 eV of the Fermi level the density of states, per eV and atom and averaged over about 0.1 eV, is highest (1.17) at +1.35 eV. Within 1.5 eV of the Fermi level it is lowest (0.27) at the Fermi level."]}, "run_times": {"this_property": ["Our DFT code, r²SCAN single point with density of states (10 atoms, 324 k-points, 1,792-point k-mesh for the density of states, spin-polarised): 59 s on 16 vCPUs (AMD EPYC)."]}}